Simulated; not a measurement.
{"formula": "Zr2RhAl3", "space_group": "P6_3/mmc", "property": "optical response and colour of a metal", "method": {"name": "r²SCAN", "program": "dft", "known_error": "In our tests on 21 metals, its reflectance near 633 nm missed the measured one by 4 percentage points in the median, but by 19 to 28 in copper, TiN and AuAl₂, and in an earlier test by 38 in VN."}, "notes": ["The spectrum is that of independent particles, without local fields or spin–orbit coupling. The free electrons' damping isn't calculated, but taken as 0.1 eV. The transitions between bands are smeared by 0.1 eV, and their lifetimes, which would smooth peaks and dips, are left out.", "A reflectance is a flat surface's at normal incidence, and the colour is that of its mirror reflection in daylight. They and ε are means over polarisations. The film is free-standing and has that mean ε, and the sunlight is AM1.5G. The sphere is far smaller than the wavelength, and a value for a range is a mean over photon energy.", "These are the figures of the magnetic order that is given, and can change much with that order. The plasma energy and colour can be far off if the moments are false.", "The lowest plasmon is taken as the first energy at which ε₁ rises through zero with an ε₂ under 2, or under 5 if that zero is sharp. The strongest peak of energy loss can lie far higher. Over 8 eV ε₁ often grazes zero, so the plasmon can be many eV wide, and another zero could have counted. Its energy hasn't been tested against measurement.", "The remaining notes are on the crystal's structure and ground state.", "r²SCAN can give a metal moments that are too large, or that the real one lacks, and can choose the wrong order."], "values": {"unscreened_plasma_energy_of_free_electrons_eV": 3.03, "least_unscreened_plasma_energy_over_polarisations_eV": 2.5, "polarisation_of_plasmon_and_onset": "along c", "lowest_plasmon_eV": 17.54, "interband_onset_eV": null, "reflectance_percent": {"450 nm": 46, "550 nm": 51, "633 nm": 52, "650 nm": 53}, "permittivity_at_633_nm": {"ε1": 1.4, "ε2": 20}, "interband_ε2": {"0.5 eV": 45, "0.75 eV": 39, "1 eV": 39, "1.25 eV": 29, "1.5 eV": 24, "2 eV": 20, "3 eV": 14, "5 eV": 8.7}, "colour_CIELAB": {"L*": 77, "a*": 0, "b*": 5, "C*": 5}, "sunlight_absorbed_by_an_opaque_piece_percent": 45, "daylight_through_a_10_nm_film_percent": 25, "width_of_hyperbolic_range_eV": 0.0, "absorption_of_a_small_sphere_in_water_um2_per_um3": {"400 to 700 nm": 15, "700 to 1350 nm": 5.2}, "mean_interband_ε2_from_800_to_2500_nm": 35}, "structure": {"cell": {"a": 5.326, "c": 8.359}, "sites": [["Zr", "4f", "1/3", "2/3", 0.0637], ["Rh", "2a", 0, 0, 0], ["Al", "6h", 0.833, 0.666, 0.25]], "relaxed_in": "r²SCAN", "starting_structure": "a calculated one from the Alexandria database"}, "ground_state": {"method": "r²SCAN", "program": "dft", "energy_above_hull_meV_per_atom": 0, "magnetic_order": "ferromagnetic"}, "notes_on_the_results": {"notes": ["The free electrons' plasma energy is 3.03 eV (2.5 across c and 3.9 along c). The plasmon is given for light polarised along c, where the crystal conducts best. That polarisation's ε₁ first rises through zero at 1.53 eV, but with an ε₂ of 23 that is too damped to count as a plasmon. The lowest zero that is sharp, or has little loss, is the plasmon at 17.54 eV.", "For light polarised along c, the ε₂ of the transitions between bands is already over 1 at 0.3 eV, the lowest energy that is looked at, so no onset is given. A clear window, in which it stays under 1 just above the plasmon, is looked for only where the plasmon lies under 5 eV.", "At 633 nm, depending on the polarisation, it reflects 51% across c and 54% along c, a contrast of 3 points.", "The absorption of a small sphere of it in water has no strong, clear peak between 0.5 and 5 eV, but rises to 50 μm² per μm³ by 5 eV. The sphere's plasmon needs ε₁ near −3.5 and a small ε₂.", "From 5.29 eV to 5.98 eV, ε₁ is negative for one polarisation and positive for another, and that is the widest of several such stretches. But to count as hyperbolic it has to be larger in size than ε₂ in both, and no such range is 0.05 eV wide. Within that stretch it comes nearest at 5.84 eV, where ε is 0.51 + 8.7i across c and −3.4 + 9.1i along c."]}, "run_times": {"this_property": ["r²SCAN single point with independent-particle optics (12 atoms, 600 k-points, 145 bands, k·p interpolation between the k-points, spin-polarised): 75 s on 16 vCPUs (AMD EPYC)."]}}